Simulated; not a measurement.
{"material": "I4/m Nb₅Te₄(110) on P6₃/mmc Ru(10-10)", "family": "joints between two conductors", "design": {"substrate": "Ru", "film": "Nb5Te4", "fit": 1}, "method": "One abrupt interface between two stoichiometric slabs in vacuum, at 0 K, with the film strained to the substrate. Indices are on the axes of each space group's standard setting. Each crystal was relaxed beforehand in r²SCAN+rVV10 in VASP. The learned potential PET-MAD ranked its faces and endings, and with D3 chose the arrangement, and but for magnetic metals and some other magnets set the film's thinning and inner displacements and each slab's far face, which DFT holds as they are. r²SCAN+rVV10 in our DFT code (PAW, 480 eV, dipole correction) relaxed up to 6 Å on each side of the interface, and the same atoms of each slab alone, for up to three pairs of endings. The values are those of the pair with the highest work of separation less the cost of its two cuts, which is the potential's less what the bare slabs gain in DFT.", "check_against_measurements": {"summary": "The works were compared with published values for 30 pairs. The 6 pairs of solid elements, whose values rest on estimated surface energies, were 0.27 J/m² off (root mean square), but the 24 of a metal on a carbide, nitride or boride, mostly measured as liquid drops and then raised by 28% (the median by which the solid metals' calculated surface energies exceed their liquids' measured surface tensions), were 1.3 J/m² too high on average, and their differences hardly beat predicting none (1.15 against 1.26 J/m²). The work functions of 41 faces, nearly all of elements, were 0.31 eV off, and 0.11 eV too low on average. Works between other compounds, and the distance, are unchecked. About a fifth of the library was added after this comparison: most of its magnets, ordered alloys and semimetals, every crystal of over 24 atoms, and those with Pr, Nd or a noble gas.", "properties": {"work of separation": {"bar": "missed, with an error in a change of 1.18 J/m², against a bar of 0.45 and 1.44 for predicting no change", "least_change_taken_as_resolved": "1.45 J/m²"}, "contact potential": {"bar": "missed, with an error in a change of 0.41 eV, against a bar of 0.30 and 0.82 for predicting no change", "least_change_taken_as_resolved": "0.45 eV"}}}, "warnings": ["Nothing tests how far the two crystals would react in time, or whether this interface could be grown. Other faces, endings or oxygen contents can give very different values."], "substrate": {"formula": "Ru", "space_group": "P6_3/mmc", "lattice_lengths_A": [2.699, 2.699, 4.267], "face": "(10-10)", "cells_in_the_ending": 1, "outer_planes_before_relaxing": "Ru, Ru at 0.8 Å, Ru at 2.3 Å", "bare_work_function_eV": 4.89}, "film": {"formula": "Nb5Te4", "space_group": "I4/m", "lattice_lengths_A": [10.336, 10.336, 3.685], "face": "(110)", "cells_in_the_ending": 1, "outer_planes_before_relaxing": "NbTe, Te at 0.9 Å, Nb at 2.0 Å, Nb at 2.5 Å", "on_the_relaxed_bare_face": "each element's outermost atom lies at a depth of 0.0 Å for Te and 1.0 Å for Nb", "note": "The lattice lengths are the unstrained crystal's, and the bare levels the strained film's.", "bare_work_function_eV": 4.0}, "fit": "4 cells of Nb₅Te₄(110) on 9 of Ru(10-10), with [1-1-3] along [1-21-6], in 103.7 Å² and 162 atoms; the film is strained by +0.5% and −4.2% in the plane and +1.7% along its normal", "values": {"work_of_separation_J_per_m2": 2.59, "shortest_distance_across_A": 2.47, "contact_potential_eV": -0.89}, "standard_errors": {}, "definitions": {"work_of_separation_J_per_m2": "The energy to part the interface into two relaxed slabs, with the film still strained.", "shortest_distance_across_A": "The shortest distance between an atom of the substrate and one of the film.", "contact_potential_eV": "The film's work function less the substrate's, on the bare faces that join."}, "search": ["the learned potential PET-MAD, with D3's dispersion, relaxed 32 placings, and has a work of separation of 2.73 J/m² for this one", "Ru ends, before relaxing and in one cell of its face, in Ru, Ru at 0.8 Å, Ru at 2.3 Å", "Nb₅Te₄ ends, before relaxing and in one cell of its face, in NbTe, Te at 0.9 Å, Nb at 2.0 Å, Nb at 2.5 Å"], "other_endings": [], "bonding": "shortest distance across 2.47 Å (Nb–Ru, the film's atom first); contacts within 1.17 times their covalent radii and 0.7 Å of both atoms' shortest: Nb–Ru 12.5 per nm² at 2.47–3.22 Å, Te–Ru 13.5 per nm² at 2.54–3.09 Å", "structure": {"cell_A": [[2.699, 8.534, 0.0], [-10.797, 4.267, 0.0], [0.0, 0.0, 38.4]], "symbols": "Ru Ru Ru Ru Ru Ru Ru Ru Ru Ru Ru Ru Ru Ru Ru Ru Ru Ru Ru Ru Ru Ru Ru Ru Ru Ru Ru Ru Ru Ru Ru Ru Ru Ru Ru Ru Ru Ru Ru Ru Ru Ru Ru Ru Ru Ru Ru Ru Ru Ru Ru Ru Ru Ru Ru Ru Ru Ru Ru Ru Ru Ru Ru Ru Ru Ru Ru Ru Ru Ru Ru Ru Ru Ru Ru Ru Ru Ru Ru Ru Ru Ru Ru Ru Ru Ru Ru Ru Ru Ru Te Nb Te Nb Nb Nb Te Nb Te Te Nb Te Nb Nb Nb Te Nb Te Te Nb Te Nb Nb Nb Te Nb Te Te Nb Te Nb Nb Nb Te Nb Te Te Nb Te Nb Nb Nb Te Nb Te Te Nb Te Nb Nb Nb Te Nb Te Te Nb Te Nb Nb Nb Te Nb Te Te Nb Te Nb Nb Nb Te Nb Te", "substrate_atoms": 90, "positions_from_the_learned_potential_A": [[-5.4, 7.46, 7.04], [-6.75, 5.33, 7.7], [-6.75, 7.47, 9.23], [-8.1, 5.33, 9.99], [-5.4, 7.47, 11.58], [-6.75, 5.33, 12.34], [-6.75, 7.47, 13.91], [-8.11, 5.33, 14.64], [-5.4, 7.44, 16.19], [-6.76, 5.38, 16.92], [-5.4, 11.73, 7.04], [-6.75, 9.6, 7.7], [-6.75, 11.73, 9.23], [-8.1, 9.6, 9.99], [-5.4, 11.73, 11.58], [-6.75, 9.6, 12.33], [-6.75, 11.74, 13.93], [-8.09, 9.63, 14.66], [-8.1, 3.23, 16.21], [-6.73, 9.62, 16.86], [-2.7, 7.46, 7.04], [-4.05, 5.33, 7.7], [-4.05, 7.47, 9.23], [-5.4, 5.33, 9.99], [-2.7, 7.47, 11.58], [-4.05, 5.33, 12.34], [-4.05, 7.46, 13.92], [-5.4, 5.33, 14.65], [-2.72, 7.45, 16.2], [-4.06, 5.3, 17.03], [-5.4, 3.2, 7.04], [-4.05, 9.6, 7.7], [-6.75, 3.2, 9.23], [-5.4, 9.6, 9.99], [-5.4, 3.2, 11.58], [-4.04, 9.6, 12.33], [-6.73, 3.2, 13.92], [-5.38, 9.61, 14.65], [-5.43, 3.19, 16.19], [-4.06, 9.51, 16.86], [0.0, 7.46, 7.04], [-1.35, 5.33, 7.7], [-1.35, 7.47, 9.23], [-2.7, 5.33, 9.99], [-0.0, 7.47, 11.58], [-1.36, 5.33, 12.33], [-1.36, 7.46, 13.9], [-2.7, 5.32, 14.67], [0.0, 7.47, 16.18], [-1.36, 5.44, 16.97], [-2.7, 3.2, 7.04], [-1.35, 9.6, 7.7], [-4.05, 3.2, 9.23], [-2.7, 9.6, 9.99], [-2.7, 3.2, 11.58], [-1.34, 9.6, 12.35], [-4.05, 3.2, 13.93], [-2.68, 9.59, 14.68], [-2.67, 3.18, 16.21], [-1.36, 9.56, 17.03], [-8.1, 7.46, 7.04], [-9.45, 5.33, 7.7], [-9.45, 7.47, 9.23], [-0.0, 1.06, 9.99], [-8.1, 7.47, 11.58], [-9.45, 5.33, 12.35], [-9.46, 7.47, 13.93], [-0.01, 1.07, 14.72], [-8.07, 7.47, 16.16], [-9.42, 5.41, 16.95], [-8.1, 11.73, 7.04], [1.35, 5.33, 7.7], [1.35, 7.47, 9.23], [-0.0, 5.33, 9.99], [-8.1, 11.73, 11.58], [1.35, 5.33, 12.34], [1.34, 7.48, 13.89], [-0.0, 5.34, 14.64], [-8.1, 11.75, 16.23], [1.34, 5.32, 16.88], [0.0, 3.2, 7.04], [-1.35, 1.06, 7.7], [-1.35, 3.2, 9.23], [-0.0, 9.6, 9.99], [-0.0, 3.2, 11.58], [-1.35, 1.07, 12.35], [-1.35, 3.19, 13.92], [0.0, 9.59, 14.72], [-0.02, 3.2, 16.23], [-1.32, 0.97, 17.09], [-3.2, 7.06, 31.36], [-7.63, 3.5, 30.66], [-5.95, 9.47, 30.69], [-5.14, 7.26, 29.22], [-2.73, 5.63, 28.66], [-4.36, 10.31, 28.41], [-3.51, 7.99, 27.03], [-4.54, 5.46, 26.46], [-6.23, 10.33, 26.24], [-4.92, 6.58, 23.96], [-6.61, 11.45, 23.74], [-4.25, 10.01, 23.19], [-3.37, 7.7, 21.89], [-0.97, 5.99, 21.45], [-6.0, 9.68, 21.08], [-5.13, 7.38, 19.68], [-2.81, 5.85, 19.23], [-4.55, 10.85, 18.97], [0.17, 8.13, 31.36], [-4.25, 4.57, 30.66], [-2.58, 10.54, 30.69], [-1.76, 8.33, 29.22], [0.64, 6.7, 28.66], [-3.68, 2.84, 28.41], [-0.13, 9.06, 27.03], [-1.16, 6.52, 26.46], [-5.55, 2.86, 26.24], [-1.55, 7.65, 23.96], [-5.93, 3.98, 23.74], [-3.6, 2.53, 23.18], [-0.07, 8.7, 21.86], [-8.46, 11.31, 21.44], [-5.32, 2.23, 21.01], [-1.78, 8.41, 19.58], [0.55, 7.04, 18.79], [-3.74, 3.12, 18.78], [-6.58, 6.0, 31.36], [-8.3, 10.97, 30.66], [-9.33, 8.4, 30.69], [-8.51, 6.2, 29.22], [-6.11, 4.56, 28.66], [-7.73, 9.24, 28.41], [-6.88, 6.93, 27.03], [-7.91, 4.39, 26.46], [1.2, 4.99, 26.24], [-8.29, 5.51, 23.96], [0.81, 6.11, 23.74], [-7.64, 8.92, 23.21], [-6.82, 6.58, 21.86], [-4.35, 4.95, 21.51], [-9.36, 8.43, 21.06], [-8.51, 6.1, 19.53], [-5.95, 4.81, 19.18], [-7.94, 9.56, 19.1], [-9.95, 4.93, 31.36], [-0.88, 5.63, 30.66], [-1.9, 3.07, 30.69], [-1.09, 0.86, 29.22], [-6.78, 12.03, 28.66], [-0.31, 3.91, 28.41], [-10.25, 5.86, 27.03], [2.21, 7.59, 26.46], [-2.18, 3.93, 26.24], [1.83, 8.71, 23.96], [-2.56, 5.05, 23.74], [-0.24, 3.58, 23.2], [-10.13, 5.51, 21.85], [-7.77, 3.88, 21.46], [-2.0, 3.29, 21.0], [-1.13, 0.93, 19.74], [-7.05, 12.16, 18.84], [-0.39, 4.22, 18.99]], "relaxed_positions_A": [[-5.4, 7.46, 7.04], [-6.75, 5.33, 7.7], [-6.75, 7.47, 9.23], [-8.1, 5.33, 9.99], [-5.4, 7.47, 11.58], [-6.75, 5.33, 12.35], [-6.74, 7.46, 13.92], [-8.12, 5.34, 14.63], [-5.4, 7.45, 16.19], [-6.74, 5.38, 16.98], [-5.4, 11.73, 7.04], [-6.75, 9.6, 7.7], [-6.75, 11.73, 9.23], [-8.1, 9.6, 9.99], [-5.4, 11.73, 11.58], [-6.75, 9.6, 12.33], [-6.75, 11.74, 13.94], [-8.1, 9.62, 14.68], [-8.11, 3.25, 16.23], [-6.74, 9.63, 16.88], [-2.7, 7.46, 7.04], [-4.05, 5.33, 7.7], [-4.05, 7.47, 9.23], [-5.4, 5.33, 9.99], [-2.7, 7.47, 11.58], [-4.05, 5.32, 12.34], [-4.06, 7.45, 13.93], [-5.42, 5.33, 14.66], [-2.73, 7.44, 16.22], [-4.03, 5.29, 17.02], [-5.4, 3.2, 7.04], [-4.05, 9.6, 7.7], [-6.75, 3.2, 9.23], [-5.4, 9.6, 9.99], [-5.4, 3.2, 11.58], [-4.04, 9.6, 12.34], [-6.73, 3.19, 13.92], [-5.39, 9.63, 14.67], [-5.43, 3.2, 16.21], [-4.07, 9.53, 16.89], [0.0, 7.46, 7.04], [-1.35, 5.33, 7.7], [-1.35, 7.47, 9.23], [-2.7, 5.33, 9.99], [-0.0, 7.47, 11.58], [-1.35, 5.32, 12.34], [-1.37, 7.46, 13.9], [-2.69, 5.33, 14.68], [-0.01, 7.46, 16.16], [-1.37, 5.43, 16.97], [-2.7, 3.2, 7.04], [-1.35, 9.6, 7.7], [-4.05, 3.2, 9.23], [-2.7, 9.6, 9.99], [-2.7, 3.2, 11.58], [-1.35, 9.6, 12.35], [-4.05, 3.2, 13.94], [-2.7, 9.6, 14.69], [-2.67, 3.17, 16.2], [-1.36, 9.54, 17.05], [-8.1, 7.46, 7.04], [-9.45, 5.33, 7.7], [-9.45, 7.47, 9.23], [-0.0, 1.06, 9.99], [-8.1, 7.47, 11.58], [-9.45, 5.33, 12.36], [-9.45, 7.47, 13.93], [-0.0, 1.06, 14.71], [-8.06, 7.46, 16.18], [-9.42, 5.41, 16.96], [-8.1, 11.73, 7.04], [1.35, 5.33, 7.7], [1.35, 7.47, 9.23], [-0.0, 5.33, 9.99], [-8.1, 11.73, 11.58], [1.35, 5.33, 12.34], [1.34, 7.48, 13.9], [-0.0, 5.34, 14.63], [-8.11, 11.74, 16.25], [1.34, 5.3, 16.89], [0.0, 3.2, 7.04], [-1.35, 1.06, 7.7], [-1.35, 3.2, 9.23], [-0.0, 9.6, 9.99], [-0.0, 3.2, 11.58], [-1.36, 1.07, 12.35], [-1.35, 3.19, 13.93], [0.01, 9.58, 14.71], [-0.04, 3.19, 16.22], [-1.34, 0.95, 17.1], [-3.19, 7.1, 31.41], [-7.62, 3.53, 30.71], [-5.94, 9.51, 30.74], [-5.12, 7.3, 29.28], [-2.72, 5.66, 28.72], [-4.34, 10.34, 28.46], [-3.49, 8.03, 27.09], [-4.52, 5.49, 26.52], [-6.22, 10.36, 26.29], [-4.91, 6.62, 24.02], [-6.6, 11.48, 23.79], [-4.24, 10.06, 23.17], [-3.36, 7.74, 21.94], [-0.98, 6.05, 21.49], [-6.0, 9.71, 21.08], [-5.12, 7.45, 19.75], [-2.85, 5.89, 19.26], [-4.55, 10.95, 18.99], [0.18, 8.17, 31.41], [-4.24, 4.6, 30.71], [-2.57, 10.57, 30.74], [-1.75, 8.36, 29.28], [0.65, 6.73, 28.72], [-3.67, 2.87, 28.46], [-0.12, 9.1, 27.09], [-1.15, 6.56, 26.52], [-5.54, 2.89, 26.29], [-1.53, 7.68, 24.02], [-5.92, 4.02, 23.79], [-3.59, 2.56, 23.21], [-0.07, 8.75, 21.88], [-8.46, 11.34, 21.47], [-5.27, 2.3, 21.02], [-1.77, 8.43, 19.62], [0.61, 7.18, 18.69], [-3.7, 3.12, 18.7], [-6.57, 6.03, 31.41], [-8.29, 11.0, 30.71], [-9.32, 8.44, 30.74], [-8.5, 6.23, 29.28], [-6.1, 4.6, 28.72], [-7.72, 9.28, 28.46], [-6.87, 6.96, 27.09], [-7.9, 4.42, 26.52], [1.21, 5.03, 26.29], [-8.28, 5.55, 24.02], [0.83, 6.15, 23.79], [-7.62, 8.98, 23.24], [-6.82, 6.65, 21.92], [-4.35, 5.01, 21.57], [-9.3, 8.44, 21.11], [-8.49, 6.11, 19.54], [-5.87, 4.87, 19.23], [-7.96, 9.57, 19.1], [-9.94, 4.97, 31.41], [-0.87, 5.67, 30.71], [-1.89, 3.11, 30.74], [-1.08, 0.9, 29.28], [-6.77, 12.06, 28.72], [-0.3, 3.94, 28.46], [-10.24, 5.9, 27.09], [2.22, 7.63, 26.52], [-2.17, 3.96, 26.29], [1.84, 8.75, 24.02], [-2.55, 5.08, 23.79], [-0.25, 3.62, 23.18], [-10.11, 5.55, 21.89], [-7.76, 3.92, 21.5], [-2.09, 3.35, 21.01], [-1.12, 1.03, 19.77], [-7.09, 12.17, 18.8], [-0.38, 4.34, 19.07]], "largest_force_eV_per_A": 0.014}, "run_times": ["structure search with the learned potential PET-MAD and D3 (162 atoms): 179 s on 16 vCPUs (Intel Xeon).", "r²SCAN+rVV10 relaxation of a slab in our DFT code, 3 runs (72 to 162 atoms): 33 to 992 s each on 16 vCPUs (AMD EPYC, Intel Xeon).", "r²SCAN+rVV10 single point of a slab in our DFT code (162 atoms): 240 s on 60 vCPUs (AMD EPYC).", "r²SCAN+rVV10 single point of a slab in our DFT code, 2 runs (72 to 90 atoms): 40 to 153 s each on 16 vCPUs (AMD EPYC)."]}